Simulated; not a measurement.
{"series": "β-Hydride elimination from tBu in M(tBu)Cl3, in the gas", "what_changes": "the central atom, M", "about": "These values are gathered from the members' own records, and the series may have further members that aren't given here. A pair of members is compared in the methods that have both. The methods disagree on it if two put it in opposite orders, each by more than any stated margin, and it's otherwise too close to tell if one is within that margin. Signs are counted likewise. A percentage is null where the mean size is within the margin. Agreement between methods doesn't show that they're right.", "quantities": [{"quantity": "the reaction's enthalpy at 298 K, in kJ/mol", "methods_and_checks": ["Single points, in Gaussian bases, on PBE0-D3(BJ) structures, with shared vibrational and spin–orbit terms. CCSD(T) is in a triple-zeta basis, with MP2's correction to quadruple zeta. A member may never have been made. The check that follows covers only the members that are marked as within it. On 16 measured enthalpies of reductive elimination (of H2, CH4, SiH4 or a halogen, mostly from groups 13 and 14), ωB97M-V is off by a mean of 11 kJ/mol (3.7%), and passes the marks that were set beforehand."], "members": [{"member": "Ti(tBu)Cl3", "ωB97M-V": 130.1, "PBE0-D3(BJ)": 145.4, "r²SCAN-D4": 140.3, "ωB97M(2)": 138.7, "CCSD(T)": 140.8}, {"member": "Zr(tBu)Cl3", "ωB97M-V": 116.5, "PBE0-D3(BJ)": 131.8, "r²SCAN-D4": 125.9, "ωB97M(2)": 122.3, "CCSD(T)": 120.8}, {"member": "Hf(tBu)Cl3", "ωB97M-V": 111.3, "PBE0-D3(BJ)": 124.0, "r²SCAN-D4": 118.8, "ωB97M(2)": 119.8, "CCSD(T)": 114.2}, {"member": "Si(tBu)Cl3", "ωB97M-V": 129.8, "PBE0-D3(BJ)": 136.4, "r²SCAN-D4": 126.3, "ωB97M(2)": 130.8, "CCSD(T)": 125.1}, {"member": "Ge(tBu)Cl3", "ωB97M-V": 130.4, "PBE0-D3(BJ)": 138.2, "r²SCAN-D4": 130.6, "ωB97M(2)": 133.8, "CCSD(T)": 132.0}, {"member": "Sn(tBu)Cl3", "ωB97M-V": 117.4, "PBE0-D3(BJ)": 128.0, "r²SCAN-D4": 121.0, "ωB97M(2)": 122.1, "CCSD(T)": 122.1}], "agreement": {"margin": 4.0, "all methods": {"on_each_member's_sign": {"agree": 6, "disagree": 0}, "on_each_pair's_order": {"agree": 7, "disagree": 0, "too_close_to_tell": 8}}, "PBE0-D3(BJ) against ωB97M-V": {"on_each_member's_sign": {"agree": 6, "disagree": 0}, "on_each_pair's_order": {"agree": 10, "disagree": 0, "too_close_to_tell": 5}, "mean_difference": 11.4, "mean_absolute_difference_as_percent_of_the_mean_size": 9.3, "mean_absolute_difference_in_changes_between_members_as_percent_of_their_mean_size": 45.8}, "r²SCAN-D4 against ωB97M-V": {"on_each_member's_sign": {"agree": 6, "disagree": 0}, "on_each_pair's_order": {"agree": 9, "disagree": 0, "too_close_to_tell": 6}, "mean_difference": 4.57, "mean_absolute_difference_as_percent_of_the_mean_size": 4.7, "mean_absolute_difference_in_changes_between_members_as_percent_of_their_mean_size": 67.2}, "ωB97M(2) against ωB97M-V": {"on_each_member's_sign": {"agree": 6, "disagree": 0}, "on_each_pair's_order": {"agree": 9, "disagree": 0, "too_close_to_tell": 6}, "mean_difference": 5.33, "mean_absolute_difference_as_percent_of_the_mean_size": 4.4, "mean_absolute_difference_in_changes_between_members_as_percent_of_their_mean_size": 36.6}, "CCSD(T) against ωB97M-V": {"on_each_member's_sign": {"agree": 6, "disagree": 0}, "on_each_pair's_order": {"agree": 10, "disagree": 0, "too_close_to_tell": 5}, "mean_difference": 3.25, "mean_absolute_difference_as_percent_of_the_mean_size": 3.9, "mean_absolute_difference_in_changes_between_members_as_percent_of_their_mean_size": 59.0}}}, {"quantity": "the saddle point's enthalpy over the separate reactants at 298 K, in kJ/mol", "methods_and_checks": ["Single points, in Gaussian bases, on PBE0-D3(BJ) structures, with shared vibrational and spin–orbit terms. CCSD(T) is in a triple-zeta basis, with MP2's correction to quadruple zeta. A member may never have been made. The check that follows covers only the members that are marked as within it. A check on 9 measured activation energies (of β-hydride elimination from alkyls of B, Al and Ga, and of the decay of SiH4, Si2H6 and GeH4) missed its marks, as only 5 gave a saddle in PBE0. With ωB97M-V added for such saddles, 9 of the same cases give one, and ωB97M-V is off by a mean of 10 kJ/mol (6.3%), and most on Si2H6, whose saddle lies under its products. Its changes between like molecules are 83% off, and too few are clear for a verdict."], "members": [{"member": "Ti(tBu)Cl3", "ωB97M-V": 136.9, "PBE0-D3(BJ)": 136.8, "r²SCAN-D4": 134.9, "ωB97M(2)": 138.9, "CCSD(T)": 139.9}, {"member": "Zr(tBu)Cl3", "ωB97M-V": 118.5, "PBE0-D3(BJ)": 119.6, "r²SCAN-D4": 115.3, "ωB97M(2)": 122.5, "CCSD(T)": 121.7}, {"member": "Hf(tBu)Cl3", "ωB97M-V": 128.4, "PBE0-D3(BJ)": 127.7, "r²SCAN-D4": 124.4, "ωB97M(2)": 131.4, "CCSD(T)": 132.1}, {"member": "Si(tBu)Cl3", "ωB97M-V": 339.1, "PBE0-D3(BJ)": 325.9, "r²SCAN-D4": 319.0, "ωB97M(2)": 346.9, "CCSD(T)": 345.3}, {"member": "Ge(tBu)Cl3", "ωB97M-V": 361.4, "PBE0-D3(BJ)": 349.7, "r²SCAN-D4": 341.8, "ωB97M(2)": 367.8, "CCSD(T)": 366.3}, {"member": "Sn(tBu)Cl3", "ωB97M-V": 317.2, "PBE0-D3(BJ)": 309.6, "r²SCAN-D4": 300.5, "ωB97M(2)": 322.3, "CCSD(T)": 322.1}], "agreement": {"margin": 4.0, "all methods": {"on_each_member's_sign": {"agree": 6, "disagree": 0}, "on_each_pair's_order": {"agree": 15, "disagree": 0}}, "PBE0-D3(BJ) against ωB97M-V": {"on_each_member's_sign": {"agree": 6, "disagree": 0}, "on_each_pair's_order": {"agree": 15, "disagree": 0}, "mean_difference": -5.37, "mean_absolute_difference_as_percent_of_the_mean_size": 2.5, "mean_absolute_difference_in_changes_between_members_as_percent_of_their_mean_size": 5.6}, "r²SCAN-D4 against ωB97M-V": {"on_each_member's_sign": {"agree": 6, "disagree": 0}, "on_each_pair's_order": {"agree": 15, "disagree": 0}, "mean_difference": -10.9, "mean_absolute_difference_as_percent_of_the_mean_size": 4.7, "mean_absolute_difference_in_changes_between_members_as_percent_of_their_mean_size": 7.5}, "ωB97M(2) against ωB97M-V": {"on_each_member's_sign": {"agree": 6, "disagree": 0}, "on_each_pair's_order": {"agree": 15, "disagree": 0}, "mean_difference": 4.72, "mean_absolute_difference_as_percent_of_the_mean_size": 2.0, "mean_absolute_difference_in_changes_between_members_as_percent_of_their_mean_size": 2.0}, "CCSD(T) against ωB97M-V": {"on_each_member's_sign": {"agree": 6, "disagree": 0}, "on_each_pair's_order": {"agree": 15, "disagree": 0}, "mean_difference": 4.32, "mean_absolute_difference_as_percent_of_the_mean_size": 1.8, "mean_absolute_difference_in_changes_between_members_as_percent_of_their_mean_size": 1.1}}}]}